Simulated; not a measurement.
{"formula": "BiVO4", "space_group": "I4_1/a", "property": "a calculation that gave no result", "of": {"calculation": "a search for hops in a learned potential", "settings": {"ion": "O", "by": "vacancy"}}, "method": {"name": "a search for hops in a learned potential, for the crystal as relaxed in r²SCAN", "program": "UPET 0.3.1, and the DFT code"}, "notes": ["The remaining notes are on the crystal's structure and ground state.", "With spin–orbit coupling a gap in r²SCAN is usually too narrow, so it needn't be nearer the real one than the gap without."], "structure": {"origin_choice": 2, "cell": {"a": 5.121, "c": 11.621}, "sites": [["Bi", "4a", 0, 0.25, 0.125], ["V", "4b", 0, 0.25, 0.625], ["O", "16f", 0.1391, 0.0011, 0.7037]], "relaxed_in": "r²SCAN", "starting_structure": "a calculated one from the Materials Project"}, "ground_state": {"method": "r²SCAN", "program": "dft", "energy_above_hull_meV_per_atom": 0, "magnetic_order": "none"}, "notes_on_the_results": {"notes": ["No barrier is given for O by vacancies, since the search in the learned potential failed to reach the saddle of a hop that may decide the barrier, and a second search, in PET-OMat, gave no sound path either. So DFT had no sound path to calculate. The search ran in the learned potential PET-MAD, in a supercell of 72 atoms that repeats every 10.0 Å, with the crystal's lattice held. The vacancy's forms were then relaxed again in a cell of 288 atoms (15.5 Å), whose energies are given. The potential has no notion of charge. The vacancy is lowest on a single site. It is 0.02 eV higher on a single site. Halfway along, and roughly relaxed by the potential in the smaller cell, 3 hops whose saddles weren't reached lie at 0.50 eV, 0.60 eV and 0.62 eV. The search broke down there, so that is no result. Every barrier, place, length and energy here, but the perfect crystal's, comes from structures that the learned potential relaxed and DFT didn't. Fixed settings of the search for hops, unless a run says otherwise: BFGS relaxes the defect's forms to 0.015 eV/Å or for 150 steps, whichever comes first. A band starts with 5 to 9 images between its ends, and has springs of 1 eV/Å² and the improved tangent. FIRE moves it to 0.3 eV/Å or for 25 steps, and then, with its top image climbing and looser limits for the others, to 0.04 eV/Å or for 80 steps. A band that passes a resting place is split there. A top image that hasn't settled is then moved on its own, by BFGS. A hop is given up if its ends relax to other places, if over 0.12 eV/Å is left on its top image, or if an atom jumps over 2.2 Å between images. In a larger cell BFGS relaxes each form and saddle to 0.01 eV/Å or for 110 steps, with a saddle kept from moving along its band. Any band still running 120 minutes into the search is stopped, and so is any relaxation at 180 minutes. Within one search, any second potential only recalculates the energies, with no atom moved, and its figures aren't given here.", "The remaining notes are on the crystal's structure and ground state.", "The crystal's relaxation began in space group C2/c with 12 atoms in the primitive cell, and ended within 0.03 Å of the higher symmetry of space group I4_1/a.", "Without spin–orbit coupling, a wide gap in r²SCAN of an oxide of Bi is typically within about 10% of the measured edge of absorption."]}, "run_times": {"this_calculation": ["The learned potential PET-MAD, relaxations and nudged elastic bands for a vacancy's hops (71 atoms, minima and saddles relaxed again with 287 atoms): 7.8 min on 16 vCPUs (Intel Xeon).", "The learned potential PET-OMat, relaxations and nudged elastic bands for a vacancy's hops, unfinished (71 atoms): 1.7 min on 16 vCPUs (AMD EPYC).", "Together these used 2.5 vCPU-hours."]}}